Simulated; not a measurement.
{"formula": "BaAgPuO5", "space_group": "C2/c", "property": "altermagnetism and spin splitting", "method": {"name": "r²SCAN+U (U = 1 eV on Pu)", "program": "dft", "known_error": "Its classing of a given order agreed with a second analysis for all 137 antiferromagnets in our tests, and r²SCAN overstated the largest splitting by 40% in the one metal that we set against photoemission (Yang et al., arXiv:2405.12575)."}, "notes": ["These values belong to the calculated collinear order, which may well not be the real one, and another order would have others.", "The remaining notes are on the crystal's structure and ground state.", "The moments on plutonium are the spins alone, without the orbital moment, which opposes the spin and is usually as large or larger. The real moments on plutonium, and their order, may be quite different, or they may vanish.", "With spin–orbit coupling a gap in r²SCAN+U is usually too narrow, so it needn't be nearer the real one than the gap without.", "r²SCAN+U can choose the wrong magnetic order, or give one to a crystal that really has none."], "caution": "Some of these results are doubtful; see the notes after them.", "values": {"is_altermagnet": true, "largest_spin_moment_within_a_sphere_μB": 1.16, "wave_type": "d", "mean_splitting_in_the_top_1_eV_of_filled_states_eV": 0.022, "mean_splitting_in_the_bottom_1_eV_of_empty_states_eV": 0.023, "largest_splitting_in_those_filled_states_eV": 0.135, "is_clearly_below_other_sorts_of_order": false, "best_other_order_less_best_altermagnet_meV_per_magnetic_atom": 0.1}, "structure": {"cell": {"a": 7.792, "b": 9.877, "c": 8.118, "beta": 115.83}, "sites": [["Ag", "4e", 0, 0.0132, 0.25], ["Ba", "4e", 0, 0.4289, 0.25], ["Pu", "4c", 0.25, 0.25, 0], ["O", "4e", 0, 0.7061, 0.25], ["O", "8f", 0.0964, 0.199, 0.1134], ["O", "8f", 0.2193, 0.4453, 0.0615]], "relaxed_in": "r²SCAN+U (U = 1 eV on Pu)", "starting_structure": "a calculated one from the Alexandria database"}, "ground_state": {"method": "r²SCAN+U", "program": "dft", "energy_above_hull_meV_per_atom": 98, "magnetic_order": "antiferromagnetic"}, "notes_on_the_results": {"notes": ["In the calculated order, spins are opposed in all of the Pu–Pu pairs at 4.23 Å. The real crystal's pattern can be another.", "It is an altermagnet, of d-wave type. No translation or inversion takes one spin's atoms to the other's, but a twofold rotation does. So the two spins' bands are split, with a sign that changes across two surfaces through Γ. Of the orders that were searched, the best that isn't an altermagnet lies within 0.5 meV per Pu of it, which is too close to rank. That compares the best order of each sort on the structure and k-points of the search's rougher runs, and so leaves out what each gains by relaxing. An order that alternates from cell to cell is no altermagnet. For each of the 5 distinct ways to double the cell, the one that is most like this order was also run, with no atom moved from this order's own relaxed structure. The lowest of those, which alternates across the (010) planes, lies within 0.5 meV per Pu of it, which is too close to rank. The energy that is given for the best other order counts the lowest of the doubled cells too.", "The splittings leave out spin–orbit coupling, and are between each band and the same band of the other spin at its k-point. A mean splitting is over a mesh of 251 k-points that is skewed to keep off the planes where symmetry allows no splitting. The largest splitting found in the top 1 eV of the filled states is 0.14 eV, between −0.17 and −0.04 eV from the valence top, at the zone-boundary point k = (0.5, 0.5, 0). Bands are paired in order of energy, which understates a splitting where they cross. Here k is in the reciprocal axes of the conventional cell."]}, "run_times": {"this_property": ["r²SCAN+U single point with band energies (16 atoms, 144 k-points, bands at 125 k-points, spin-polarised): 1.8 min on 16 vCPUs (Intel Xeon).", "r²SCAN+U single point, 6 runs (spin-polarised): from 32 s to 81 s (both of those: 32 atoms, 48 k-points) on 16 vCPUs, summing to 5.3 min.", "Together these used 1.9 vCPU-hours."]}}